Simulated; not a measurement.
{"formula": "C9H8MnO6", "space_group": "P2_1", "property": "magnetic ordering temperature, exchange couplings and magnons", "method": {"name": "r²SCAN+rVV10 fit to collinear orders' energies, with a classical Monte Carlo", "program": "The DFT code and UppASD 6.0.2", "known_error": "On insulators in our tests, it came within a quarter of the measured ordering temperature for 8 of 17, and was mostly too high."}, "notes": ["The couplings are from the energies of collinear orders, with the relaxed crystal held. 14 runs were made, in cells of up to 96 atoms. The k-meshes have 12 to 24 points.", "The Curie–Weiss temperature is much rougher than an ordering temperature, and can have the wrong sign where couplings compete.", "A coupling's neighbours are the number of such pairs that an atom of its first site has, on average.", "With the same couplings, quantum spins S would have mean-field and Curie–Weiss temperatures (S + 1)/S times as large as these classical ones.", "For Cr, Mn, Fe and Ni, r²SCAN's couplings are about 1.2 to 2.2 times too strong (judging by Alaei et al., arXiv:2504.15764). Classical spins order too low, which partly hides that in the temperature.", "The remaining notes are on the crystal's structure and ground state.", "Without a U, the gap in r²SCAN+rVV10 of a compound with moments on an open d shell can be several times too narrow.", "r²SCAN+rVV10 can choose the wrong magnetic order, or give one to a crystal that really has none."], "caution": "Some of these results are doubtful; see the notes after them.", "values": {"neel_temperature_K": 10, "mean_field_temperature_K": 37, "curie_weiss_temperature_K": -37, "model_keeps_the_order": true, "magnon_bandwidth_meV": 3.8, "fastest_magnon_speed_km_per_s": 2.8, "mean_spins_with_what_they_induce_μB": {"Mn": 5.0}, "chief_couplings": [{"pair": "Mn–Mn", "distance_Å": 5.07, "neighbours": 2, "spins": "opposed", "J_meV": -4.29}, {"pair": "Mn–Mn", "distance_Å": 5.24, "neighbours": 2, "spins": "parallel", "J_meV": -0.03}, {"pair": "Mn–Mn", "distance_Å": 5.58, "neighbours": 2, "spins": "opposed", "J_meV": -0.53}]}, "structure": {"cell": {"a": 5.068, "b": 9.323, "c": 9.577, "beta": 87.67}, "sites": [["Mn", "2a", 0.2191, 0.0066, 0.4474], ["H", "2a", 0.0286, 0.7923, 0.6107], ["H", "2a", 0.1215, 0.6836, 0.033], ["H", "2a", 0.2197, 0.3625, 0.4519], ["H", "2a", 0.1715, 0.6187, 0.2742], ["H", "2a", 0.1629, 0.2213, 0.1626], ["H", "2a", 0.4061, 0.7127, 0.1648], ["H", "2a", 0.4367, 0.0571, 0.0643], ["H", "2a", 0.4879, 0.9081, 0.8493], ["C", "2a", 0.0219, 0.2692, 0.9603], ["C", "2a", 0.0423, 0.3576, 0.8428], ["C", "2a", 0.1856, 0.2894, 0.0713], ["C", "2a", 0.239, 0.4644, 0.8343], ["C", "2a", 0.2863, 0.5657, 0.7151], ["C", "2a", 0.289, 0.7169, 0.2632], ["C", "2a", 0.3819, 0.3935, 0.0647], ["C", "2a", 0.4089, 0.4771, 0.9455], ["C", "2a", 0.4852, 0.7247, 0.3778], ["O", "2a", 0.046, 0.385, 0.4151], ["O", "2a", 0.095, 0.6051, 0.6415], ["O", "2a", 0.1204, 0.8403, 0.2668], ["O", "2a", 0.3633, 0.1188, 0.6165], ["O", "2a", 0.5167, 0.6127, 0.6943], ["O", "2a", 0.5077, 0.3344, 0.5453]], "relaxed_in": "r²SCAN+rVV10", "starting_structure": "a measured one from the Crystallography Open Database"}, "ground_state": {"method": "r²SCAN+rVV10", "program": "dft", "energy_above_hull_meV_per_atom": 181, "magnetic_order": "antiferromagnetic"}, "notes_on_the_results": {"notes": ["They are fitted to E = −Σ J e·e over pairs of unit vectors, so a positive J favours parallel spins. There are 5 couplings, out to 9.6 Å, which take in those of longer bonds. Of the couplings, 2 are too small to tell from none, and taken as none. The fit has no separate term for 2 bonds within that reach. The fit misses the energies by 0.00 meV per spin, where those energies span 9.6 meV per spin.", "All of one atom's couplings add up to: Mn +9.58 meV. In such a sum each counts as positive where it favours this order. In the model, parallel spins lie 9.6 meV per spin above this order, with the structure held.", "In the model this order is stable against every small turn, so no spiral, canting or other order lies lower.", "In one direction its order has next to no stiffness, since its layers or chains are hardly coupled or since couplings cancel, and a lone layer or chain of such spins never quite orders. So the Monte Carlo's figure is only an estimate: the temperature at which the order spreads across the finite sample that was simulated, or across one of its layers. Whether and where the real crystal orders would depend on its anisotropy and on quantum fluctuations, which are left out.", "The magnons are from linear spin-wave theory without anisotropy. The long waves' speed in the slowest direction couldn't be settled.", "The remaining notes are on the crystal's structure and ground state.", "Its volume ends 8% smaller than in the measured structure from which it began. The calculation leaves out thermal and zero-point expansion."]}, "run_times": {"this_property": ["r²SCAN+rVV10 single point, 14 runs (spin-polarised): from 18 s (48 atoms, 24 k-points) to 51 s (96 atoms, 18 k-points) on 16 vCPUs (AMD EPYC), summing to 6.9 min.", "UppASD, classical Heisenberg Monte Carlo temperature scan with the model's ground state and spin waves (4 spins and 12 couplings per cell, supercells of some thousands of spins): 31 s on 16 vCPUs (Intel Xeon).", "Together these used 2.0 vCPU-hours."]}}